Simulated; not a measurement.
{"formula": "Mg2GaAs", "space_group": "R-3m", "property": "plasma frequency and Fermi velocity", "method": {"name": "r²SCAN", "program": "The DFT code and BoltzTraP2 26.3.1", "known_error": "In our tests on 28 metals, its plasma frequencies missed the measured ones by 13% in the median and were mostly too high, most of all in the magnets Fe and FeSn, at 1.7 and 2.6 times the measured."}, "notes": ["BoltzTraP2 interpolated the bands from 130 irreducible k-points. The sums over the Fermi surface are at 300 K, without spin–orbit coupling. The plasma frequency is Drude's, unscreened. All electrons are taken to have one mean free path λ, which isn't calculated. Correlations that make electrons heavier are left out."], "values": {"plasma_frequency_eV": 3.4, "rms_fermi_velocity_1e5_m_per_s": 6.16, "resistivity_times_mean_free_path_1e-16_ohm_m2": 28.2, "lowest_plasma_frequency_eV": 1.68, "highest_plasma_frequency_eV": 4.0, "resistivity_times_mean_free_path_along_best_axis_1e-16_ohm_m2": 21.2, "resistivity_times_mean_free_path_along_worst_axis_1e-16_ohm_m2": 82.8}, "structure": {"cell": {"a": 4.208, "c": 33.739}, "sites": [["Mg", "6c", 0, 0, 0.0985], ["Mg", "6c", 0, 0, 0.3052], ["Ga", "6c", 0, 0, 0.1786], ["As", "6c", 0, 0, 0.3875]], "relaxed_in": "r²SCAN", "starting_structure": "a calculated one from the Alexandria database"}, "ground_state": {"method": "r²SCAN", "program": "dft", "energy_above_hull_meV_per_atom": 92, "magnetic_order": "none"}, "notes_on_the_results": {"notes": ["The plasma frequency is 4.00 eV in the ab plane and 1.68 along c, with a root mean square of 3.40. On their own k-mesh, these sums have 0.25 states per eV and atom at the Fermi level.", "The resistivity times λ is 21.2 × 10⁻¹⁶ Ω m² in the ab plane and 82.8 along c, with a harmonic mean of 28.2."]}, "run_times": {"this_property": ["r²SCAN single point with band energies (8 atoms, 338 k-points, bands at 66 k-points): 16 s on 4 vCPUs (Intel Xeon).", "r²SCAN single point with band energies, 2 runs (8 atoms, 338 k-points): 13 s (bands at 130 k-points) and 14 s (bands at 320 k-points) on 16 vCPUs (Intel Xeon).", "BoltzTraP2, band interpolation and Boltzmann transport, 2 runs (8 atoms, 3 bands): 4 s (66 irreducible k-points) and 4 s (130 irreducible k-points) on 4 vCPUs (AMD EPYC).", "Together these used 8.8 vCPU-minutes."]}}